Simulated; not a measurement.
{"formula": "Sc2GaVO6", "space_group": "R3", "property": "electric field gradients and quadrupole couplings", "method": {"name": "r²SCAN+U (U = 1 eV on V)", "program": "dft", "known_error": "In our tests on 74 crystals, none a known magnet or with a U, 83 quadrupole couplings lay typically 10% from the measured ones, but small ones can be far off, and in four salts with nearly degenerate d orbitals Fe's Mössbauer splittings were mostly 1.6 to 3 times too large."}, "notes": ["The gradients are for atoms at rest. Vzz is the tensor's principal value of largest size. A coupling is the size of eQVzz/h, for the isotope's tabulated quadrupole moment Q (Stone, IAEA, INDC(NDS)-0833, 2021). A site's number counts its element's sites in the structure's order.", "The gradients are those of the magnetic state, whose order, uneven filling of the orbitals or slight distortion can give a site a gradient or an asymmetry that the structure's symmetry forbids. Where it makes a site's atoms differ, the largest is given. An NQR line leaves out the hyperfine field of that order, which would split it.", "The remaining notes are on the crystal's structure and ground state.", "In our tests on oxides, the gap in r²SCAN with a U missed measured ones by 0.5 eV on average, and was about as often too wide as too narrow.", "r²SCAN+U can choose the wrong magnetic order, or give one to a crystal that really has none."], "caution": "The crystal's structure or ground state is in some doubt; see the notes after the results.", "structure": {"cell": {"a": 5.184, "c": 13.832}, "sites": [["Sc", "3a", 0, 0, 0], ["Sc", "3a", 0, 0, 0.4965], ["Ga", "3a", 0, 0, 0.2111], ["V", "3a", 0, 0, 0.7082], ["O", "9b", 0.0447, 0.3528, 0.2752], ["O", "9b", 0.0463, 0.6887, 0.7763]], "relaxed_in": "r²SCAN+U (U = 1 eV on V)", "starting_structure": "a calculated one from the Alexandria database"}, "values": {"sites": {"Sc1": {"Vzz_1e21_V_per_m2": 2.14, "asymmetry": 0.0, "isotope": "45Sc", "quadrupole_coupling_size_MHz": 11.4, "highest_NQR_line_MHz": 2.44}, "Sc2": {"Vzz_1e21_V_per_m2": 3.38, "asymmetry": 0.0, "isotope": "45Sc", "quadrupole_coupling_size_MHz": 18.0, "highest_NQR_line_MHz": 3.85}, "Ga": {"Vzz_1e21_V_per_m2": 1.78, "asymmetry": 0.0, "Vzz_axis": "along c", "isotope": "69Ga", "quadrupole_coupling_size_MHz": 7.37, "highest_NQR_line_MHz": 3.68}, "V": {"Vzz_1e21_V_per_m2": 8.24, "asymmetry": 0.02, "isotope": "51V", "quadrupole_coupling_size_MHz": 10.4, "highest_NQR_line_MHz": 2.22}, "O1": {"Vzz_1e21_V_per_m2": 5.15, "asymmetry": 0.38, "isotope": "17O", "quadrupole_coupling_size_MHz": 3.19, "highest_NQR_line_MHz": 0.932}, "O2": {"Vzz_1e21_V_per_m2": 4.0, "asymmetry": 0.32, "isotope": "17O", "quadrupole_coupling_size_MHz": 2.48, "highest_NQR_line_MHz": 0.729}}}, "ground_state": {"method": "r²SCAN+U", "program": "dft", "energy_above_hull_meV_per_atom": 52, "magnetic_order": "antiferromagnetic"}, "notes_on_the_results": {"notes": ["By Löwdin's projections, Ga's p orbital along the axis of Vzz holds 0.45 electrons, and the two across it 0.46 each on average. These counts move charge from anions to cations, so they compare only between sites with like neighbours, and to about 0.03 electron. In our tests an imbalance of under 0.2 electron followed the gradient poorly.", "The remaining notes are on the crystal's structure and ground state.", "The electrons with a U may settle in several states, and this is the lowest that a search found in this cell."]}, "run_times": {"this_property": ["r²SCAN+U single point with electric field gradients (20 atoms, 216 k-points, spin-polarised): 83 s on 16 vCPUs (AMD EPYC).", "r²SCAN+U single point (20 atoms, 216 k-points, spin-polarised): 78 s on 16 vCPUs (AMD EPYC).", "Together these used 43 vCPU-minutes."]}}